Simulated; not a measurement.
{"formula": "InGaS2", "space_group": "I4/mcm", "property": "Seebeck coefficient against doping and temperature", "of": {"carriers": "holes"}, "method": {"name": "Boltzmann equation at a constant relaxation time, on HSE06's bands with spin–orbit coupling, as our own script fitted them to its levels and r²SCAN's", "program": "The DFT code and BoltzTraP2 26.3.1", "known_error": "In our tests on five undoped semimetals at 300 K, it had the wrong sign in two, and missed the measured coefficients by 8 to 79 μV/K, while it gave another, Fe₂VAl, a false gap of about 1 eV. In later tests with the DFT code on ScAs and WSi₂, whose bands overlap by over 1 eV, it had the right signs, and missed their small coefficients by up to 7 μV/K. Our only test on a doped crystal whose bands overlap by over 0.1 eV in r²SCAN was Cu₃SbSe₄, which is really a semiconductor, and there it missed measured coefficients by up to 370 μV/K."}, "notes": ["BoltzTraP2 interpolated the bands from 318 k-points that symmetry leaves distinct, and misses further points near the edges by about 1 meV.", "The undoped values hang on the gap, and the coefficient above all on the assumption that electrons and holes have the same relaxation time.", "Each mass is that of one parabolic band with as many holes and the same conductivity or Seebeck coefficient. Those are of the holes alone, and count the undoped crystal's own among them.", "The values without an axis are for grains of all orientations side by side.", "While one sign of carrier conducts, the coefficient depends on how the relaxation time changes with energy, and not on its length. The second set of values has scattering in proportion to the density of states, which in doped crystals missed measurements by more, nearly always falling short, and sometimes had the wrong sign.", "The highest power factor is sought among the dopings of 10¹⁷ to 10²¹ per cm³ that give the coefficient the carriers' own sign, and leave the Fermi level within 0.5 eV of the gap.", "Doping only moves the Fermi level in the static crystal's bands, which is crude at 10²¹ per cm³. Phonon drag and polarons are left out, and whether the crystal can be so doped or so heated isn't calculated."], "caution": "Some of these results are doubtful; see the notes after them.", "values": {"net_doping_per_cm3": [1e+18, 1e+19, 1e+20, 1e+21], "seebeck_coefficient_microvolt_per_K": {"300 K": [-29, 105, 140, 43], "600 K": [-14, 36, 190, 80], "900 K": [-12, 12, 166, 108]}, "seebeck_coefficient_with_scattering_by_density_of_states_microvolt_per_K": {"300 K": [-110, -116, 58, 6], "600 K": [-99, -106, -51, 22], "900 K": [-92, -96, -100, 27]}, "seebeck_coefficient_by_axis_microvolt_per_K": {"a": {"300 K": [123, 197, 116, 41], "600 K": [105, 153, 188, 80], "900 K": [95, 122, 209, 113]}, "c": {"300 K": [-100, 11, 170, 44], "600 K": [-61, -22, 193, 79], "900 K": [-52, -33, 136, 105]}}, "conductivity_over_relaxation_time_1e18_per_ohm_m_s": {"300 K": [1.3, 1.4, 8.1, 73], "600 K": [4.0, 3.9, 8.7, 69], "900 K": [7.7, 7.6, 10, 63]}, "conductivity_over_relaxation_time_by_axis_1e18_per_ohm_m_s": {"a": {"300 K": [0.63, 1.0, 6.8, 45], "600 K": [1.7, 1.9, 6.2, 43], "900 K": [3.1, 3.3, 6.3, 41]}, "c": {"300 K": [2.7, 2.0, 11, 130], "600 K": [8.7, 7.9, 14, 120], "900 K": [17, 16, 18, 110]}}, "undoped_seebeck_coefficient_microvolt_per_K": {"300 K": -44, "600 K": -20, "900 K": -15}, "undoped_seebeck_coefficient_with_scattering_by_density_of_states_microvolt_per_K": {"300 K": -107, "600 K": -98, "900 K": -91}, "undoped_seebeck_coefficient_by_axis_microvolt_per_K": {"a": {"300 K": 104, "600 K": 98, "900 K": 92}, "c": {"300 K": -106, "600 K": -65, "900 K": -54}}, "undoped_conductivity_over_relaxation_time_1e18_per_ohm_m_s": {"300 K": 1.4, "600 K": 4.1, "900 K": 7.8}, "undoped_conductivity_over_relaxation_time_by_axis_1e18_per_ohm_m_s": {"a": {"300 K": 0.61, "600 K": 1.7, "900 K": 3.1}, "c": {"300 K": 2.9, "600 K": 8.8, "900 K": 17}}, "undoped_carriers_of_each_sign_per_cm3": {"300 K": 4.2e+18, "600 K": 1.3e+19, "900 K": 2.8e+19}, "fermi_level_below_the_valence_band_top_eV": {"300 K": [-0.03, 0.0, 0.08, 0.29], "600 K": [-0.07, -0.05, 0.05, 0.28], "900 K": [-0.12, -0.1, 0.0, 0.25]}, "conductivity_mass_in_electron_masses": {"300 K": [0.39, 0.39, 0.35, 0.38], "600 K": [0.36, 0.36, 0.35, 0.41], "900 K": [0.38, 0.38, 0.38, 0.45]}, "seebeck_mass_in_electron_masses": {"300 K": [1.0, 1.0, 1.2, 1.4], "600 K": [1.2, 1.2, 1.3, 1.4], "900 K": [1.3, 1.3, 1.3, 1.3]}, "highest_power_factor_over_relaxation_time_1e10_W_per_m_K2_s": {"300 K": 17, "600 K": 50, "900 K": 79}, "doping_at_that_power_factor_per_cm3": {"300 K": 2e+20, "600 K": 4e+20, "900 K": 6e+20}, "seebeck_coefficient_at_that_power_factor_microvolt_per_K": {"300 K": 103, "600 K": 120, "900 K": 136}, "gap_of_these_bands_eV": 0.0}, "structure": {"cell": {"a": 7.892, "c": 5.907}, "sites": [["In", "4c", 0, 0, 0], ["Ga", "4b", 0, 0.5, 0.25], ["S", "8h", 0.156, 0.656, 0]], "relaxed_in": "r²SCAN", "starting_structure": "a calculated one from the Alexandria database"}, "ground_state": {"method": "r²SCAN", "program": "dft", "energy_above_hull_meV_per_atom": 19, "magnetic_order": "none"}, "notes_on_the_results": {"notes": ["The bands are r²SCAN's, corrected by a fit to HSE06's own levels at 51 k-points. Near the edges the fit misses a point that is left out of it by about 6 meV, on average.", "The bands have next to no gap or overlap, against an overlap of 0.22 eV in r²SCAN with spin–orbit coupling. A narrow gap or an overlap can change much with the method, and these results with it. HSE06 was made self-consistent on a thin k-mesh, which can widen a narrow gap by about 0.05 eV.", "Within 0.3 eV of their top, the valence bands have maxima at a point near k = (0, 0, 0.4) (2 valleys) and at the zone-boundary point k = (0.5, 0.5, 0) (2 valleys, 0.06 eV lower). Here k is in the reciprocal axes of the conventional cell. Valleys with a barrier of under 15 meV between them count as one.", "If the real crystal has a gap, even HSE06 may leave it too narrow or closed, since the structure was relaxed without one, which can move the bonds that set it.", "The undoped crystal's own electrons and holes change the coefficient by 10 μV/K or more up to 10¹⁹ per cm³ at 300 K, up to 10²⁰ at 600 K and up to 10²⁰ at 900 K, and the second set's often at heavier doping and lower temperature too. Those values, of which some even have their sign reversed, hang on the gap, and on giving electrons and holes the same relaxation time."]}, "run_times": {"this_property": ["r²SCAN+SOC single point with band energies, 8 runs (8 atoms, 7×7×7 k-mesh): from 6 s (bands at 6 k-points) to 25 s (bands at 150 k-points) on 16 vCPUs (AMD EPYC), summing to 2.2 min.", "Gaussian-process model of a hybrid's correction to the bands, 3 runs: 1 to 2 s each on 4 vCPUs (Intel Xeon), summing to 5 s.", "HSE06+SOC single point with band energies, 2 runs (8 atoms, 3×3×3 k-mesh, light settings): 54 s (bands at 20 k-points) and 69 s (bands at 25 k-points) on 16 vCPUs (AMD EPYC).", "BoltzTraP2, band interpolation and Boltzmann transport (8 atoms, 3 bands, 318 irreducible k-points): 9 s on 4 vCPUs (Intel Xeon).", "BoltzTraP2, band interpolation and search for valleys (8 atoms, 3 bands, 318 irreducible k-points): 8 s on 4 vCPUs (Intel Xeon).", "Together these used 70 vCPU-minutes."]}}